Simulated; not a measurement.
{"formula": "BaAgP3O9", "space_group": "P2_12_12_1", "property": "relaxed structure and formation energy", "method": {"name": "r²SCAN", "program": "dft", "known_error": "On oxides and halides in our tests, it missed measured formation enthalpies by 0.07 eV per atom and volumes by 1% on average. Its competing phases and elements may have used any of our builds. Put on one zero, their energies agreed within 0.13 meV per atom in nine of ten, but about one magnetic run in fifty ended in another state."}, "notes": ["A learned potential took the relaxation's first steps, and DFT finished it. No distortion of lower symmetry was looked for, except any that an order of spins or orbitals brings, so the crystal may be unstable against one.", "The hull is built from a list of measured and predicted phases of these elements, in the same method. Most of those were relaxed by a learned potential and then loosely by DFT, which in a few left the potential's cell as it was.", "In our tests the cohesive energies of 22 transition metals missed by 0.4 eV per atom on average, and a compound carries its elements' errors in proportion.", "A label such as P1 counts that element's sites, in the structure's order.", "The formation energy is relative to fcc Ag, bcc Ba, black P (measured enthalpies usually start from red P or else from white P, which lies higher) and O₂ molecules.", "Our list of phases has no other structure of this formula, so none was compared.", "r²SCAN puts Cu's and Ag's filled d levels too high, so such a compound's gap is typically 0.8 to 1.5 eV too narrow, and can close."], "structure": {"cell": {"a": 5.91, "b": 11.113, "c": 12.358}, "sites": [["Ag", "4a", 0.1029, 0.0166, 0.3665], ["Ba", "4a", 0.0958, 0.3904, 0.4187], ["P", "4a", 0.0896, 0.2956, 0.6854], ["P", "4a", 0.1055, 0.6537, 0.6432], ["P", "4a", 0.1113, 0.9138, 0.6317], ["O", "4a", -0.0075, 0.0627, 0.9308], ["O", "4a", 0.0139, 1.001, 0.5526], ["O", "4a", 0.0837, 0.1797, 0.763], ["O", "4a", 0.0766, 0.4021, 0.7732], ["O", "4a", 0.1062, 0.7815, 0.5806], ["O", "4a", 0.1154, 0.7979, 0.886], ["O", "4a", 0.1633, 0.0587, 0.1796], ["O", "4a", 0.1733, 0.3673, 0.1978], ["O", "4a", 0.1886, 0.6994, 0.1287]], "relaxed_in": "r²SCAN", "before_relaxation": {"source": "a measured one from the Crystallography Open Database", "space_group": "P2_12_12_1", "cell": {"a": 5.911, "b": 11.068, "c": 12.313}, "sites": [["Ag", "4a", 0.1014, 0.0236, 0.3641], ["Ba", "4a", 0.0984, 0.3921, 0.4172], ["P", "4a", 0.0915, 0.2993, 0.6859], ["P", "4a", 0.1036, 0.6523, 0.6422], ["P", "4a", 0.1148, 0.9132, 0.6293], ["O", "4a", 0.007, 0.0616, 0.9315], ["O", "4a", 0.0216, 0.9991, 0.5475], ["O", "4a", 0.0769, 0.1806, 0.7621], ["O", "4a", 0.0871, 0.4039, 0.7763], ["O", "4a", 0.1108, 0.7793, 0.5793], ["O", "4a", 0.1175, 0.8021, 0.8844], ["O", "4a", 0.1568, 0.0588, 0.181], ["O", "4a", 0.1635, 0.3698, 0.1935], ["O", "4a", 0.1803, 0.6935, 0.1311]]}}, "values": {"formation_energy_eV_per_atom": -2.37, "energy_above_hull_meV_per_atom": 0, "cohesive_energy_eV_per_atom": 5.27, "band_gap_eV": 3.73, "gap_is_direct": false, "least_direct_gap_eV": 3.77, "density_g_per_cm3": 3.95, "volume_Å3_per_atom": 14.49, "magnetic_order": "none", "dimensions_of_bonding": 3, "is_polar": false, "nearest_neighbours_Å": {"P–O": 1.48, "Ag–O": 2.36, "Ba–O": 2.71}, "neighbours": {"Ag": "6 O at 2.36 to 2.67 Å [1 more O at 3.13 Å]", "Ba": "8 O at 2.71 to 3.06 Å [1 more O at 3.51 Å]", "P1, P2 and P3": "4 O at 1.48 to 1.64 Å", "O1, O7 and O8": "1 P at 1.48 to 1.49 Å, 1 Ag at 2.38 to 2.67 Å and 1 Ba at 2.71 to 2.78 Å", "O2": "1 P at 1.49 Å, 1 Ag at 2.36 Å (P–O–Ag 127°) and 1 Ba at 2.77 Å", "O3, O4 and O5": "2 P at 1.60 to 1.64 Å (125 to 128° apart)", "O6 and O9": "1 P at 1.49 to 1.50 Å, 1 Ag at 2.66 Å and 2 Ba at 2.73 to 3.06 Å"}, "shortest_distances_of_other_pairs_Å": {"Ag–Ba": 3.97}, "lowest_mixture_of_other_formulas": [{"formula": "BaP2O6", "space_group": "P2_1/c", "share_of_atoms": 0.643, "formation_energy_eV_per_atom": -2.737, "structure_is_from": "the Materials Project"}, {"formula": "AgPO3", "space_group": "P2_1/c", "share_of_atoms": 0.357, "formation_energy_eV_per_atom": -1.708, "structure_is_from": "the Materials Project"}], "energy_above_that_mixture_meV_per_atom": 0}, "measured": ["Measured at an unlisted temperature: a = 5.911 Å, b = 11.068 Å and c = 12.313 Å (Belharouak et al., Journal of Solid State Chemistry, 1999; COD 1509221). The relaxed volume is 0.8% larger. In the measured cell, the relaxed fractional coordinates put every atom within 0.09 Å of its measured place.", "Measured: volume 14.38 Å³/atom (diffraction)."], "notes_on_the_results": {"notes": ["Through its 6 O, Ag shares edges with 4 Ba, and corners with 6 P. Through its 8 O, Ba shares edges with 4 Ag, 2 Ba and 1 P, and corners with 6 P. Through its 4 O, P1 shares an edge with 1 Ba, and corners with 2 Ag, 2 Ba and 2 P (P–O–P 125 to 126°). Through their 4 O, P2 and P3 each share corners with 2 Ag, 2 Ba and 2 P (P–O–P 125 to 128°).", "The relaxed crystal is itself among the listed phases, one from the Materials Project, and the Materials Project or the COD lists a sample in its space group.", "No moments survive from a start with parallel spins.", "The band gap is indirect, from a point near k = (0.32, 0, 0) to Γ. The least direct gap lies at Γ. Here k is in the reciprocal axes of the conventional cell."]}, "run_times": {"relaxation_and_ground_state": ["The learned potential PET-MAD, first guess at the structure, which DFT may not use (56 atoms): 20 s on 4 vCPUs (Intel Xeon).", "r²SCAN single point, 2 runs (56 atoms): 38 s (12 k-points, spin-polarised) and 47 s (60 k-points) on 16 vCPUs (AMD EPYC).", "r²SCAN relaxation (56 atoms, 12 k-points, 6 steps): 30 s on 16 vCPUs (AMD EPYC).", "r²SCAN single point with band energies, 2 runs (56 atoms, 12 k-points): 28 s (bands at 10 k-points) and 63 s (bands at 51 k-points) on 16 vCPUs (AMD EPYC).", "Together these used 56 vCPU-minutes."]}}